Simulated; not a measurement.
{"formula": "ScIrGe", "space_group": "Pnma", "property": "Seebeck coefficient against doping and temperature", "of": {"carriers": "electrons"}, "method": {"name": "Boltzmann equation at a constant relaxation time, on HSE06's bands with spin–orbit coupling, as our own script fitted them to its levels and r²SCAN's", "program": "The DFT code and BoltzTraP2 26.3.1", "known_error": "In our tests on five undoped semimetals at 300 K, it had the wrong sign in two, and missed the measured coefficients by 8 to 79 μV/K, while it gave another, Fe₂VAl, a false gap of about 1 eV. In later tests with the DFT code on ScAs and WSi₂, whose bands overlap by over 1 eV, it had the right signs, and missed their small coefficients by up to 7 μV/K. Our only test on a doped crystal whose bands overlap by over 0.1 eV in r²SCAN was Cu₃SbSe₄, which is really a semiconductor, and there it missed measured coefficients by up to 370 μV/K."}, "notes": ["BoltzTraP2 interpolated the bands from 603 k-points that symmetry leaves distinct, and misses further points near the edges by about 2 meV.", "Each mass is that of one parabolic band with as many electrons and the same conductivity or Seebeck coefficient. Those are of the electrons alone, and count the undoped crystal's own among them.", "The values without an axis are for grains of all orientations side by side.", "While one sign of carrier conducts, the coefficient depends on how the relaxation time changes with energy, and not on its length. The second set of values has scattering in proportion to the density of states, which in doped crystals missed measurements by more, nearly always falling short, and sometimes had the wrong sign. Among undoped semimetals it had the measured sign in CoSi, NbP, NbAs, TaAs and ScAs, but on r²SCAN's bands not in Fe₂VAl.", "Doping only moves the Fermi level in the static crystal's bands, which is crude at 10²¹ per cm³. Phonon drag and polarons are left out, and whether the crystal can be so doped or so heated isn't calculated."], "caution": "Some of these results are doubtful; see the notes after them.", "values": {"net_doping_per_cm3": [1e+18, 1e+19, 1e+20, 1e+21], "seebeck_coefficient_microvolt_per_K": {"300 K": [17, 14, -8, -54], "600 K": [21, 19, -2, -87], "900 K": [16, 14, -1, -90]}, "seebeck_coefficient_with_scattering_by_density_of_states_microvolt_per_K": {"300 K": [40, 39, 20, -25], "600 K": [39, 38, 28, -40], "900 K": [37, 37, 30, -28]}, "seebeck_coefficient_by_axis_microvolt_per_K": {"a": {"300 K": [-57, -59, -70, -58], "600 K": [-104, -105, -113, -99], "900 K": [-134, -134, -138, -122]}, "b": {"300 K": [-35, -38, -58, -54], "600 K": [-40, -43, -64, -91], "900 K": [-38, -40, -55, -102]}, "c": {"300 K": [86, 85, 82, -45], "600 K": [121, 120, 116, -50], "900 K": [121, 121, 118, -7]}}, "conductivity_over_relaxation_time_1e18_per_ohm_m_s": {"300 K": [11, 11, 11, 30], "600 K": [17, 17, 17, 31], "900 K": [24, 24, 23, 34]}, "conductivity_over_relaxation_time_by_axis_1e18_per_ohm_m_s": {"a": {"300 K": [7.5, 7.6, 8.9, 35], "600 K": [11, 11, 12, 35], "900 K": [15, 15, 16, 36]}, "b": {"300 K": [10, 10, 12, 44], "600 K": [16, 16, 17, 44], "900 K": [24, 24, 25, 45]}, "c": {"300 K": [16, 15, 13, 12], "600 K": [23, 23, 20, 15], "900 K": [33, 32, 30, 20]}}, "undoped_seebeck_coefficient_microvolt_per_K": {"300 K": 17, "600 K": 22, "900 K": 16}, "undoped_seebeck_coefficient_with_scattering_by_density_of_states_microvolt_per_K": {"300 K": 41, "600 K": 39, "900 K": 37}, "undoped_seebeck_coefficient_by_axis_microvolt_per_K": {"a": {"300 K": -57, "600 K": -104, "900 K": -134}, "b": {"300 K": -35, "600 K": -40, "900 K": -38}, "c": {"300 K": 86, "600 K": 121, "900 K": 122}}, "undoped_conductivity_over_relaxation_time_1e18_per_ohm_m_s": {"300 K": 11, "600 K": 17, "900 K": 24}, "undoped_conductivity_over_relaxation_time_by_axis_1e18_per_ohm_m_s": {"a": {"300 K": 7.5, "600 K": 11, "900 K": 15}, "b": {"300 K": 10, "600 K": 16, "900 K": 24}, "c": {"300 K": 16, "600 K": 24, "900 K": 33}}, "undoped_carriers_of_each_sign_per_cm3": {"300 K": 1.3e+20, "600 K": 2.1e+20, "900 K": 3.2e+20}, "fermi_level_above_the_conduction_band_bottom_eV": {"300 K": [0.04, 0.04, 0.06, 0.21], "600 K": [0.04, 0.04, 0.06, 0.2], "900 K": [0.03, 0.03, 0.05, 0.18]}, "conductivity_mass_in_electron_masses": {"300 K": [0.92, 0.92, 0.91, 0.94], "600 K": [0.92, 0.92, 0.92, 0.95], "900 K": [0.95, 0.95, 0.96, 0.99]}, "seebeck_mass_in_electron_masses": {"300 K": [1.7, 1.7, 1.7, 1.9], "600 K": [1.8, 1.8, 1.8, 1.9], "900 K": [1.8, 1.8, 1.8, 1.8]}, "highest_power_factor_over_relaxation_time_1e10_W_per_m_K2_s": {"300 K": 8.9, "600 K": 24, "900 K": 27}, "doping_at_that_power_factor_per_cm3": {"300 K": 1e+21, "600 K": 1e+21, "900 K": 1e+21}, "seebeck_coefficient_at_that_power_factor_microvolt_per_K": {"300 K": -54, "600 K": -87, "900 K": -90}, "overlap_of_these_bands_eV": 0.12}, "structure": {"cell": {"a": 6.491, "b": 4.131, "c": 7.453}, "sites": [["Sc", "4c", 0.0143, 0.25, 0.1895], ["Ir", "4c", 0.1621, 0.25, 0.5576], ["Ge", "4c", 0.283, 0.25, 0.8785]], "relaxed_in": "r²SCAN", "starting_structure": "a calculated one from the Materials Project"}, "ground_state": {"method": "r²SCAN", "program": "dft", "energy_above_hull_meV_per_atom": 0, "magnetic_order": "none"}, "notes_on_the_results": {"notes": ["The bands are r²SCAN's, corrected by a fit to HSE06's own levels at 52 k-points. Near the edges the fit misses a point that is left out of it by about 7 meV, on average.", "The bands have an overlap of 0.12 eV, against an overlap of 0.33 eV in r²SCAN with spin–orbit coupling. A narrow gap or an overlap can change much with the method, and these results with it. HSE06 was made self-consistent on a thin k-mesh, which can widen a narrow gap by about 0.05 eV.", "Within 0.3 eV of their bottom, the conduction bands have minima at a point near k = (0, 0.46, 0) (2 valleys) and at Γ (one valley, 0.24 eV higher). Here k is in the reciprocal axes of the conventional cell. Valleys with a barrier of under 15 meV between them count as one.", "If the real crystal has a gap, even HSE06 may leave it too narrow or closed, since the structure was relaxed without one, which can move the bonds that set it.", "The undoped crystal's own electrons and holes change the coefficient by 10 μV/K or more up to 10²⁰ per cm³ at 300 K, up to 10²¹ at 600 K and up to 10²¹ at 900 K, and the second set's often at heavier doping and lower temperature too. Those values, of which some even have their sign reversed, hang on the overlap, and on giving electrons and holes the same relaxation time.", "The undoped values hang on the overlap, and the coefficient above all on the assumption that electrons and holes have the same relaxation time.", "The highest power factor is sought among the dopings of 10¹⁷ to 10²¹ per cm³ that give the coefficient the carriers' own sign, and leave the Fermi level within 0.5 eV of the overlap. At 300, 600 and 900 K it is still rising at one of those limits. At 300, 600 and 900 K its coefficient is under 100 μV/K in size, so the carriers' own conduction of heat would leave a poor thermoelectric."]}, "run_times": {"this_property": ["r²SCAN+SOC single point with band energies, 14 runs (12 atoms, 240 k-points): from 34 s (bands at 16 k-points) to 1.7 min (bands at 71 k-points) on 16 vCPUs, summing to 13 min.", "Gaussian-process model of a hybrid's correction to the bands, 4 runs: 2 s each on 4 vCPUs (AMD EPYC), summing to 8 s.", "HSE06+SOC single point with band energies, 4 runs (12 atoms, 24 k-points, light settings): from 11 min to 16 min (both of those: bands at 9 k-points) on 16 vCPUs (AMD EPYC), summing to 51 min.", "BoltzTraP2, band interpolation and Boltzmann transport (12 atoms, 8 bands, 603 irreducible k-points): 17 s on 4 vCPUs (AMD EPYC).", "BoltzTraP2, band interpolation and search for valleys (12 atoms, 8 bands, 603 irreducible k-points): 15 s on 4 vCPUs (AMD EPYC).", "Together these used 17 vCPU-hours."]}}